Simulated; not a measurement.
{"formula": "BaCeAgTe2Se", "space_group": "Cmcm", "property": "magnetic ground state among collinear orders", "method": {"name": "r²SCAN+rVV10", "program": "dft", "known_error": "On compounds of Ce, Yb and the actinides in our tests, it told rightly whether a magnet has a net moment or is an antiferromagnet in 29 of 41, and gave moments to 30 of 43 that have no magnetic order. Its competing phases and elements may have used any of our builds. Put on one zero, their energies agreed within 0.13 meV per atom in nine of ten, but about one magnetic run in fifty ended in another state."}, "notes": ["The moments are spins alone, and a site's is that within a sphere whose radius is about 0.4 of its atom's shortest bond.", "The values with spin–orbit coupling rest on a further run, with no atom moved and the spins started along c. All the others leave it out. A small change in Ce's spin doesn't show that the coupling matters little.", "r²SCAN leaves the 4f electron of trivalent Ce at the Fermi level, which can make an insulator a metal. A partly filled 4f shell has several states in r²SCAN, and a calculation can end in one that is up to 0.1 eV per atom above the lowest.", "Beside the open 4f shell of trivalent Ce, Eu or Yb, the gap in r²SCAN+rVV10 usually opens at the 4f levels, and was 4 to 8 times too narrow in our tests on five oxides.", "The moment on Ce is the spin alone, without the orbital moment, which opposes the spin and is usually larger."], "values": {"magnetic_order": "antiferromagnetic", "kind_of_order_is_decided_in_this_method": false, "net_moment_μB_per_formula_unit": 0.0, "site_moments_μB": {"Ce": [1.03, -1.03]}, "with_spin_orbit": {"sizes_of_spin_moments_μB": {"Ce": 1.02}}, "without_it_on_the_same_k_points": {"sizes_of_spin_moments_μB": {"Ce": 1.03}}, "list_of_orders_from_another_structure_or_filling": null}, "structure": {"cell": {"a": 4.543, "b": 14.88, "c": 11.172}, "sites": [["Ag", "4c", 0, 0.474, 0.25], ["Ba", "4c", 0, 0.7352, 0.25], ["Ce", "4a", 0, 0, 0], ["Te", "8f", 0, 0.3548, 0.0576], ["Se", "4c", 0, 0.0738, 0.25]], "relaxed_in": "r²SCAN+rVV10", "starting_structure": "a calculated one from the Open Quantum Materials Database"}, "ground_state": {"method": "r²SCAN+rVV10", "program": "dft", "energy_above_hull_meV_per_atom": 0}, "notes_on_the_results": {"notes": ["The magnetic order is undecided, since the orders that were compared may have ended in different structures or states. The values are for the one that ends lowest. Spins are opposed in all of the Ce–Ce pairs at 4.54 Å and in all at 5.59 Å. The spins form alternating (112) layers, 3.4 Å apart.", "This is the lowest state found from ten collinear starts. The comparison of the orders puts this state 1.7 meV per Ce below parallel spins.", "Parallel spins gain 64 meV per Ce in a state that another run of the search reached, and that their final run lacks. The comparison of the orders is with that run, which has 68% of this state's k-points. Such a coarse mesh can put its energy several meV per magnetic atom off. So the difference isn't counted as a coupling of the spins, and parallel ones may lie lower still. Much of that gain may come from another filling of the f orbitals."]}}